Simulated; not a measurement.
{"material": "amorphous SiO₂/largely crystalline HfO₂ with an oxide layer of 50% Mg and 50% Sm", "family": "dipole layers between amorphous silica and largely crystalline hafnia", "design": {"dopant": "Mg", "codopant": "Sm", "share": 50}, "added_cations_1e14_per_cm2": {"Mg": 3.63, "Sm": 3.63}, "method": "Learned potentials made this structure. NEP89 quenched the two films, and PET-MAD relaxed them, and then, with every mass set to 25 u, melted the middle of the stack at 5000 K, held it at 3200 K for 4.5 ps, cooled it to 1400 K in 9 ps and then to 100 K, and relaxed it. r²SCAN in our DFT code at 500 eV (PAW, Γ point, dipole correction) then relaxed it for up to 12 steps, towards 0.12 eV/Å. Atoms tagged 0 stayed where the potentials put them, and those tagged 2 moved as one body. The undoped stacks' and crystalline oxides' values were calculated beforehand in our DFT code, with the same PAW files. A threshold shift is the vacuum step of a blank, which is the same stack with a layer of HfO₂, less this stack's. The learned potential is poor for open 4f shells, so it melted Y in place of Sm, and only the DFT relaxation tells the two apart. There Sm is trivalent, with its 4f electrons held in the core, so their levels are left out of the gap.", "check_against_measurements": "This method missed its check: for six elements, differences between mean shifts were 0.32 V off, where 0.25 was allowed and predicting no change gives 0.44. That supports a large change's direction, and not its size. The other quantities are unchecked. No measured shift was compared for Sm.", "limits": "There is no silicon channel, gate metal or fixed charge, and the layer was put at the interface by hand. The potentials have no explicit long-range electrostatics. PET-MAD's energies favour large dipoles more than r²SCAN's do, so it probably exaggerates differences between layers. The slab's free faces can set its gap. The melt's height is fixed by an assumed volume for each oxide, which the added thickness mostly repeats.", "note": "This is one small glass. Its step scatters from glass to glass by 0.6 to 1.2 V, depending on the layer, so only the mean of many is a prediction. A state's shares are as our DFT code divides it among the atoms, and another division would give other shares.", "caution": "Some of these results are doubtful; see the notes after them.", "zero_of_the_shifts": "The blank only adds HfO₂ to HfO₂, which should shift nothing, yet its vacuum step lies 0.26 ± 0.05 V from that of the stack with no layer, for an unknown cause. So the zero of these shifts is unsure by about that much, and those from the blank were mostly more negative than the measured ones.", "threshold_shift_of_all_cells_V": {"mean": -0.436, "standard_error": 0.072, "cells": 128, "mean_from_the_stack_with_no_layer": -0.172}, "r2SCAN": {"vacuum_step_hafnia_less_silica_eV": 0.205, "slab_gap_eV": 3.52, "highest_filled_state_shares": {"O": 0.96, "Si": 0.0, "Hf": 0.04, "Sm": 0.0, "Mg": 0.0}, "lowest_empty_state_shares": {"O": 0.6, "Si": 0.23, "Hf": 0.02, "Sm": 0.08, "Mg": 0.06}, "threshold_shift_V": -1.471, "largest_force_left_eV_per_angstrom": 0.088, "dopants": {"Mg": {"effective_coordination_number": 3.89, "oxygen_bond_angstrom": 2.021, "share_of_its_oxygens_on_Si": 0.69, "share_of_its_oxygens_on_Hf": 0.31}, "Sm": {"effective_coordination_number": 4.92, "oxygen_bond_angstrom": 2.322, "share_of_its_oxygens_on_Si": 0.74, "share_of_its_oxygens_on_Hf": 0.47}}, "Si_O_Si_bridges": 35, "oxygens_on_one_Si": 26, "O_O_bonds": 0}, "structure_from_the_learned_potentials": {"cell_angstrom": [10.5, 10.5, 29.0], "elements": "O O Si O O O O O O Si Si O Si Si Si O O O Si O O O Si O O O Si Si O O Si O O O Si O Si O O Si O O O O O Si O Si O Si Si O O Si Si Si O O O O O Si O O O O Si Si O O O O Hf O O Hf Hf O O Hf O O O Hf O O O O O O O O O Hf O O O Hf Hf O O Hf O Hf O O Hf O Hf O Hf O O O Hf O Hf Hf O O O O O Hf Hf O Hf Hf Hf Hf O O O O O O Hf O O O O Hf O O Sm O Mg O O O O O Mg O O Sm Mg Sm Mg O O Sm", "tags": "011110111000001011111011111000010110111000100010011000110110111011010101211221211111222112112222112221111222212121111222221121121111112211222222111111111111111111", "positions_angstrom": [[4.499, 5.243, 8.202], [2.085, 2.87, 9.787], [5.842, 9.969, 13.507], [6.338, 8.65, 12.615], [2.538, 5.704, 14.013], [5.368, 9.921, 8.032], [6.664, 10.127, 14.858], [9.513, 10.272, 12.714], [7.513, 3.624, 13.192], [0.792, 3.009, 8.853], [7.914, 2.068, 6.578], [8.447, 5.785, 8.712], [2.76, 0.124, 5.838], [0.438, 2.083, 6.068], [7.907, 6.019, 10.206], [2.792, 8.955, 5.425], [10.234, 4.921, 14.038], [0.075, 8.699, 10.937], [6.715, 4.716, 14.081], [6.614, 6.932, 10.293], [10.308, 0.788, 10.545], [0.823, 3.657, 5.683], [2.613, 5.97, 12.411], [8.136, 9.653, 10.407], [2.645, 0.816, 15.975], [7.531, 4.554, 10.722], [10.348, 7.331, 11.79], [3.788, 9.513, 8.226], [1.086, 4.467, 8.134], [6.609, 2.054, 5.573], [2.963, 7.455, 6.255], [5.8, 0.876, 10.039], [4.731, 3.863, 5.948], [5.593, 3.021, 11.401], [10.457, 3.341, 13.866], [4.02, 1.155, 5.419], [7.652, 4.453, 16.815], [1.19, 6.494, 11.803], [2.978, 4.699, 11.482], [8.201, 5.135, 7.255], [9.337, 1.757, 5.825], [6.716, 5.608, 6.686], [8.161, 2.114, 11.293], [8.079, 3.522, 7.282], [2.84, 0.066, 7.457], [6.01, 0.874, 8.448], [3.683, 7.225, 12.243], [5.057, 2.26, 6.106], [9.622, 5.495, 6.484], [7.164, 3.342, 11.64], [5.112, 1.485, 11.427], [3.342, 8.028, 7.732], [1.396, 0.926, 5.378], [5.08, 5.308, 6.673], [9.728, 2.23, 10.99], [0.061, 9.506, 13.695], [7.493, 1.018, 7.769], [0.902, 3.481, 16.991], [6.721, 3.992, 15.529], [1.676, 6.366, 6.272], [3.55, 1.28, 11.67], [4.062, 0.864, 16.854], [9.946, 3.189, 9.721], [4.261, 6.503, 5.875], [3.778, 9.419, 9.89], [5.288, 5.047, 13.448], [0.707, 5.04, 6.622], [9.526, 9.954, 11.084], [0.707, 1.94, 7.65], [9.1, 6.534, 11.202], [5.08, 1.998, 7.719], [7.371, 6.219, 14.108], [9.022, 4.651, 22.083], [6.866, 5.309, 17.905], [4.92, 7.447, 18.348], [3.77, 2.064, 23.189], [7.27, 2.065, 23.191], [3.698, 0.925, 18.439], [5.519, 6.013, 23.564], [1.628, 5.083, 15.705], [0.111, 5.74, 18.432], [9.625, 2.289, 14.814], [9.049, 4.009, 19.926], [0.404, 3.962, 19.064], [0.266, 8.787, 21.807], [9.023, 3.208, 23.613], [3.77, 8.786, 21.804], [3.933, 3.732, 18.318], [8.401, 8.028, 16.138], [3.774, 6.065, 21.605], [10.494, 10.009, 15.224], [2.416, 8.792, 17.29], [7.264, 8.785, 21.806], [9.015, 9.899, 22.09], [7.268, 6.066, 21.605], [9.016, 0.765, 23.563], [2.084, 9.892, 19.97], [0.361, 0.227, 19.399], [5.518, 9.903, 22.093], [7.275, 3.536, 21.797], [2.019, 3.206, 23.607], [1.123, 7.359, 18.027], [5.511, 9.784, 19.864], [3.39, 2.535, 19.667], [1.41, 2.077, 19.389], [0.27, 6.067, 21.604], [5.523, 4.653, 22.082], [5.519, 0.768, 23.57], [0.267, 7.31, 23.193], [0.645, 6.869, 15.893], [3.769, 7.311, 23.193], [4.855, 7.606, 15.188], [9.014, 8.454, 23.618], [5.443, 4.83, 20.048], [9.265, 6.646, 15.055], [2.179, 4.481, 19.955], [7.097, 3.905, 19.411], [0.268, 2.063, 23.187], [2.018, 6.011, 23.56], [3.772, 3.535, 21.795], [2.018, 0.764, 23.56], [0.266, 0.816, 21.604], [7.469, 10.404, 17.496], [7.054, 0.415, 19.449], [7.265, 7.31, 23.194], [6.164, 2.162, 19.462], [0.77, 1.694, 16.037], [2.018, 9.898, 22.088], [5.311, 7.048, 13.418], [3.872, 5.736, 18.972], [8.953, 5.149, 16.267], [8.947, 10.415, 19.986], [4.612, 9.802, 16.848], [0.112, 2.837, 12.26], [3.776, 0.816, 21.606], [2.018, 8.454, 23.616], [3.686, 9.053, 18.88], [2.709, 5.815, 17.165], [7.266, 0.816, 21.607], [0.27, 3.536, 21.793], [5.515, 8.457, 23.622], [2.022, 4.65, 22.082], [9.019, 6.013, 23.562], [5.521, 3.21, 23.608], [7.204, 1.531, 15.928], [7.901, 3.02, 17.553], [2.3, 2.854, 11.741], [1.486, 3.094, 14.437], [4.243, 9.709, 13.55], [6.046, 0.755, 12.534], [10.034, 7.871, 13.375], [10.447, 8.903, 18.4], [3.26, 4.544, 9.447], [5.158, 1.811, 16.223], [10.273, 0.903, 17.532], [6.271, 8.365, 16.742], [3.022, 9.705, 11.84], [6.148, 8.926, 10.378], [9.353, 9.6, 16.936], [2.585, 7.311, 19.413], [1.622, 9.493, 13.274], [2.941, 9.025, 15.246]]}, "structure_after_r2SCAN": {"cell_angstrom": [10.5, 10.5, 29.0], "elements": "O O Si O O O O O O Si Si O Si Si Si O O O Si O O O Si O O O Si Si O O Si O O O Si O Si O O Si O O O O O Si O Si O Si Si O O Si Si Si O O O O O Si O O O O Si Si O O O O Hf O O Hf Hf O O Hf O O O Hf O O O O O O O O O Hf O O O Hf Hf O O Hf O Hf O O Hf O Hf O Hf O O O Hf O Hf Hf O O O O O Hf Hf O Hf Hf Hf Hf O O O O O O Hf O O O O Hf O O Sm O Mg O O O O O Mg O O Sm Mg Sm Mg O O Sm", "tags": "011110111000001011111011111000010110111000100010011000110110111011010101211221211111222112112222112221111222212121111222221121121111112211222222111111111111111111", "positions_angstrom": [[4.499, 5.243, 8.202], [2.083, 2.838, 9.779], [5.78, 9.746, 13.482], [6.352, 8.454, 12.612], [2.518, 5.733, 13.954], [5.368, 9.921, 8.032], [6.627, 9.904, 14.803], [9.416, 10.056, 12.504], [7.608, 3.445, 13.089], [0.792, 3.009, 8.853], [7.914, 2.068, 6.578], [8.447, 5.785, 8.712], [2.76, 0.124, 5.838], [0.438, 2.083, 6.068], [7.911, 5.788, 10.233], [2.792, 8.955, 5.425], [10.302, 4.723, 13.862], [-0.077, 8.45, 10.711], [6.738, 4.459, 13.998], [6.614, 6.663, 10.515], [10.275, 0.577, 10.36], [0.823, 3.657, 5.683], [2.646, 5.882, 12.339], [8.057, 9.521, 10.169], [2.512, 0.48, 15.868], [7.535, 4.261, 10.529], [10.351, 7.132, 11.652], [3.788, 9.513, 8.226], [1.086, 4.467, 8.134], [6.609, 2.054, 5.573], [2.963, 7.455, 6.255], [5.774, 0.845, 10.018], [4.731, 3.863, 5.948], [5.613, 2.87, 11.458], [10.506, 3.135, 13.721], [4.02, 1.155, 5.419], [7.718, 4.288, 16.693], [1.266, 6.421, 11.65], [3.01, 4.564, 11.488], [8.201, 5.135, 7.255], [9.337, 1.757, 5.825], [6.716, 5.608, 6.686], [8.168, 1.875, 11.21], [8.079, 3.522, 7.282], [2.84, 0.066, 7.457], [6.01, 0.874, 8.448], [3.785, 7.045, 12.11], [5.057, 2.26, 6.106], [9.622, 5.495, 6.484], [7.205, 3.124, 11.562], [5.092, 1.355, 11.431], [3.342, 8.028, 7.732], [1.396, 0.926, 5.378], [5.08, 5.308, 6.673], [9.73, 2.008, 10.878], [-0.029, 9.337, 13.511], [7.493, 1.018, 7.769], [0.842, 3.208, 16.827], [6.731, 3.767, 15.458], [1.676, 6.366, 6.272], [3.525, 1.196, 11.657], [3.918, 0.493, 16.746], [9.925, 3.073, 9.687], [4.261, 6.503, 5.875], [3.728, 9.41, 9.872], [5.296, 4.758, 13.394], [0.707, 5.04, 6.622], [9.448, 9.755, 10.876], [0.707, 1.94, 7.65], [9.153, 6.171, 11.216], [5.08, 1.998, 7.719], [7.387, 5.966, 13.956], [8.825, 4.312, 21.951], [6.898, 5.179, 17.742], [4.704, 7.079, 18.358], [3.574, 1.725, 23.057], [7.074, 1.726, 23.059], [3.54, 0.578, 18.338], [5.322, 5.674, 23.432], [1.573, 4.84, 15.583], [-0.038, 5.412, 18.174], [9.68, 2.076, 14.639], [8.896, 3.826, 19.836], [0.201, 3.667, 18.896], [0.07, 8.448, 21.675], [8.826, 2.87, 23.481], [3.573, 8.448, 21.672], [3.741, 3.369, 18.282], [8.366, 7.737, 15.988], [3.577, 5.726, 21.473], [10.345, 9.772, 15.045], [2.262, 8.499, 17.219], [7.068, 8.446, 21.674], [8.818, 9.56, 21.958], [7.071, 5.728, 21.473], [8.819, 0.426, 23.431], [1.88, 9.588, 19.843], [0.163, -0.1, 19.258], [5.321, 9.564, 21.961], [7.078, 3.198, 21.665], [1.822, 2.867, 23.475], [0.944, 7.086, 17.914], [5.321, 9.467, 19.748], [3.118, 2.153, 19.563], [1.161, 1.762, 19.212], [0.074, 5.728, 21.472], [5.326, 4.314, 21.95], [5.322, 0.429, 23.438], [0.07, 6.971, 23.061], [0.634, 6.683, 15.743], [3.572, 6.972, 23.061], [4.888, 7.293, 15.043], [8.817, 8.116, 23.486], [5.289, 4.521, 19.897], [9.27, 6.462, 14.866], [1.94, 4.16, 19.824], [6.984, 3.7, 19.26], [0.072, 1.724, 23.055], [1.821, 5.672, 23.428], [3.576, 3.196, 21.663], [1.822, 0.425, 23.428], [0.069, 0.477, 21.472], [7.367, 10.032, 17.445], [6.906, 0.068, 19.36], [7.068, 6.972, 23.062], [6.246, 1.873, 19.15], [0.694, 1.418, 15.924], [1.821, 9.559, 21.956], [5.401, 6.762, 13.286], [3.64, 5.389, 18.942], [8.983, 4.923, 16.018], [8.781, 10.054, 19.871], [4.487, 9.441, 16.748], [0.142, 2.582, 12.135], [3.579, 0.477, 21.474], [1.821, 8.115, 23.484], [3.507, 8.718, 18.826], [2.626, 5.527, 17.055], [7.069, 0.478, 21.475], [0.074, 3.197, 21.661], [5.319, 8.119, 23.49], [1.825, 4.311, 21.95], [8.822, 5.674, 23.43], [5.324, 2.872, 23.476], [7.111, 1.28, 15.949], [8.031, 2.91, 17.477], [2.296, 2.756, 11.784], [1.56, 2.932, 14.251], [4.179, 9.526, 13.493], [5.998, 0.5, 12.454], [10.016, 7.69, 13.21], [10.253, 8.608, 18.248], [3.313, 4.459, 9.478], [4.999, 1.506, 16.177], [10.119, 0.616, 17.355], [6.208, 7.928, 16.804], [2.982, 9.71, 11.822], [6.054, 8.729, 10.354], [9.24, 9.334, 16.745], [2.344, 6.994, 19.336], [1.523, 9.351, 13.088], [2.824, 8.478, 15.108]]}, "notes_on_the_results": {"known_limit": "Where our DFT code holds a lanthanide's 4f shell in the core, it uses pslibrary's PAW files with an added f projector. That projector was set by agreement with VASP, so a repeat in VASP isn't wholly independent. "}, "run_times": ["melt and quench of 2 cells with the learned potential PET-MAD, 64 runs (162 atoms): 2,073 to 5,385 s each on 4 vCPUs (AMD EPYC, Intel Xeon).", "r²SCAN relaxation in our DFT code, 128 runs (162 atoms): 126 to 837 s each on 16 vCPUs (AMD EPYC, Intel Xeon).", "HSE06 single point in our DFT code, 4 runs (162 atoms): 454 to 574 s each on 16 vCPUs (AMD EPYC)."]}